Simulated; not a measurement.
{"formula": "BaAgInF6", "space_group": "P312", "property": "Raman spectrum", "method": {"name": "harmonic modes at Γ, from force constants, Born charges and Raman tensors by perturbation theory in r²SCAN, with Placzek's formula for a powder's areas at 532 nm and 300 K, off resonance", "program": "The DFT code, with our own scripts for the modes, their symmetries and their areas", "known_error": "In our tests on 40 insulators, half of 110 measured Raman lines were met within 1.4%, and nine in ten within 7%; the line of largest area was the one that is measured strongest in 8 of 10 crystals (whose spectra we took from memory), and no efficiency was set against a measured one."}, "notes": ["Strongest means of largest area. Widths aren't calculated, and a narrow line may stand taller.", "Only a few kinds of bond are examined in naming a mode's motion, so it may also stretch others.", "Polar modes are given at their transverse frequencies, with only the Raman area that is scattered within about 15 cm⁻¹ of those. Their longitudinal and oblique waves scatter at other frequencies, and are left out of the lines, the total and the shares.", "Stability away from Γ wasn't calculated.", "The remaining notes are on the crystal's structure and ground state.", "r²SCAN puts Cu's and Ag's filled d levels too high, so such a compound's gap is typically 1 to 2 eV too narrow, and can close."], "caution": "Some of these results are doubtful; see the notes after them.", "structure": {"cell": {"a": 5.957, "c": 5.416}, "sites": [["Ag", "1a", 0, 0, 0], ["Ba", "1d", "1/3", "2/3", 0.5], ["In", "1e", "2/3", "1/3", 0], ["F", "6l", 0.3793, 0.0431, 0.7828]], "relaxed_in": "r²SCAN", "starting_structure": "a calculated one from the Alexandria database"}, "values": {"lines_allowed_by_symmetry": 11, "strongest_line_cm-1": 489, "strongest_line_percent_of_area": 58, "strongest_line_efficiency_1e-9_per_cm_per_sr": 28, "total_efficiency_1e-9_per_cm_per_sr": 47, "lines": [{"frequency_cm-1": 66, "symmetry": "E", "area_percent_of_strongest": 3, "kinetic_energy_and_motion": "F 85%; turns InF₆ groups"}, {"frequency_cm-1": 98, "symmetry": "E", "area_percent_of_strongest": 1, "kinetic_energy_and_motion": "Ba 55%, Ag 34%"}, {"frequency_cm-1": 135, "symmetry": "E", "area_percent_of_strongest": 5, "kinetic_energy_and_motion": "F 76%, Ag 20%; bends InF₆ groups"}, {"frequency_cm-1": 160, "symmetry": "E", "area_percent_of_strongest": 4, "kinetic_energy_and_motion": "F 41%, In 38%"}, {"frequency_cm-1": 184, "symmetry": "A1", "area_percent_of_strongest": 3, "kinetic_energy_and_motion": "F 100%; bends InF₆ groups"}, {"frequency_cm-1": 197, "symmetry": "E", "area_percent_of_strongest": 20, "kinetic_energy_and_motion": "F 91%; bends InF₆ groups"}, {"frequency_cm-1": 244, "symmetry": "E", "area_percent_of_strongest": 12, "kinetic_energy_and_motion": "F 89%; bends InF₆ groups"}, {"frequency_cm-1": 289, "symmetry": "A1", "area_percent_of_strongest": 3, "kinetic_energy_and_motion": "F 100%; bends InF₆ groups"}, {"frequency_cm-1": 355, "symmetry": "E", "area_percent_of_strongest": 11, "kinetic_energy_and_motion": "F 100%; stretches In–F antisymmetrically"}, {"frequency_cm-1": 433, "symmetry": "E", "area_percent_of_strongest": 11, "kinetic_energy_and_motion": "F 83%, In 17%; stretches In–F antisymmetrically"}, {"frequency_cm-1": 489, "symmetry": "A1", "area_percent_of_strongest": 100, "kinetic_energy_and_motion": "F 100%; stretches In–F symmetrically"}], "optical_modes_by_where_symmetry_allows_them": {"Raman": "3A1", "infrared": "5A2", "Raman and infrared": "8E"}, "mean_electronic_permittivity": 2.23}, "ground_state": {"method": "r²SCAN", "program": "dft", "energy_above_hull_meV_per_atom": 64, "magnetic_order": "none"}, "notes_on_the_results": {"notes": ["In the vibration at 489 cm⁻¹, with the largest move of an atom taken as 0.1 Å, the first-order changes of length include +0.10 Å for In–F (2.08 Å long) and −0.08 Å for Ba–F (2.61 Å long).", "With a least direct gap of only 2.93 eV in r²SCAN, the Raman strengths are rough, and in our test a gap of 1.2 eV gave ZnO the wrong strongest line. They grow fast as a gap narrows, so any error in the gap shows in them, and a laser of 2.33 eV that is near the real gap, or above it, gives other strengths, by resonance.", "The lowest frequency is too near zero to tell whether the crystal would distort, since for such a vibration a real one under 23 cm⁻¹ can't be told from an imaginary one.", "An imaginary mode, A2 at 17i cm⁻¹, isn't Raman-active, and so isn't among the lines."]}, "run_times": {"this_property": ["r²SCAN DFPT Γ-point phonons, permittivity and Born charges with their ground state (9 atoms, 96 k-points, further k-points of its own for the field's response): 42 s on 16 vCPUs (Intel Xeon).", "r²SCAN DFPT Raman tensors and χ⁽²⁾ with their ground state (9 atoms, 80 k-points, further k-points of its own for the field's response): 65 s on 16 vCPUs (Intel Xeon).", "Together these used 29 vCPU-minutes."]}}